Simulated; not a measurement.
{"step": "Hf(CH3O)(MeCp)2(NH3)* → Hf(CH3O)(MeCp)2(NH2)* + H*", "abbreviations": {"MeCp": "methylcyclopentadienyl, C6H7"}, "face": "HfN(100)", "about": "Part of a network of reactions for the thermal atomic layer deposition of HfN on itself. The slab was cut from the crystal at rev-vdW-DF2's lattice (a = 4.529 Å), and is 6.9 Å thick, with its lowest 50% of atoms held and Hf and N outermost. In rev-vdW-DF2 it had the lowest surface energy of 6 endings with the film's own formula, of 6 low-index faces that aren't polar, each in its smallest cell. In rev-vdW-DF2's tests of this slab with Cl, CO and an adatom, a finer k-mesh than the energies' moved an energy of adsorption by up to 0.02 eV (1.1%), a wider cell (where the site was the same) by 0.01 eV (0.6%), and more held layers by 0.07 eV (3.0%), where the percentages are of those energies' mean size. Its low work function can bring the program's warning of density in the vacuum, but 7.5 Å more vacuum moved the energies of NH₃, NH₂ and Br by at most 0.001 eV (0.1% of their binding). Vibrations are taken on a rigid slab, so by the reduced mass the stretch of a bond to one of its N, other than H's, can be a quarter or more too low.", "method": "Plane-wave PAW DFT in our DFT code. rev-vdW-DF2 made the structures and vibrations, from starts that learned potentials proposed, and r²SCAN+rVV10, optB88-vdW and RPBE are single points on those structures. optB88-vdW is close kin to rev-vdW-DF2, so their agreement shows little, and RPBE has no dispersion, so it binds large fragments too weakly. A star marks what is adsorbed. Each fragment is alone in its cell on a clean face, where a film that grows is crowded and rough. Energies are electronic, with no zero-point energy unless they say so. The slab is Hf60N60, with its lowest 60 atoms held, in a cell of 1.54 nm² by 27.5 Å, with a dipole correction. Its k-mesh is 2×2 shifted for structures and 3×3 shifted for energies, which are extrapolated from a Gaussian smearing of 0.2 eV. Each energy had a search for lower electronic states. rev-vdW-DF2's also tested for a magnet, and the other methods have spin only where it found one. Wavenumbers are with the slab held still, so by the reduced mass the stretch of a bond to one of its atoms is too low, by up to about half where that atom is much the lighter. Reactants and products are each at their lowest found, and apart, from runs that aren't among those timed here. Atoms count as bonded within 1.22 times the sum of their covalent radii plus 0.1 Å, and hollows of different stacking aren't told apart.", "search": "The learned potential PET-MAD began 18 scans and 40 guesses with the bonds half made, and refined the lowest, which it also tried at 24 other places. Another learned potential climbed from 32 copies of the lowest tops. DFT tried 3 of the lowest paths, and a lower one may exist. Moves between sites and conformers are taken to be faster than the step. One calculator jumped between all these structures, which is the likely cause of any warning on its trajectory's energy.", "known_errors": ["Against 15 barriers of small molecules on Ru, Rh, Ir and NiAl, derived from measurements (three are those of functionals that match molecular beams, one of them RPBE), the mean absolute error was 0.41 eV (46% of the mean size) in rev-vdW-DF2, 0.50 (55%) in r²SCAN+rVV10, 0.35 (39%) in optB88-vdW and 0.16 (18%) in RPBE. On average rev-vdW-DF2 put the 7 from the gas 0.56 eV (77%) too low, the 5 splittings on the surface 0.29 eV (31%) too low and the 3 recombinations 0.28 eV (22%) too high. In rev-vdW-DF2, 29 differences between them of over 0.2 eV (0.87 on average) were 58% off, and 86% had the right sign. So rev-vdW-DF2 missed our pass mark (0.2 eV and 25%, with differences under 50% off and 85% right in sign). RPBE met it. Trends between faces are barely tested. No measured case had a halogen, a precursor or a large ligand, or was on Mo or a silicide.", "In all 26 whole reactions that were checked against tabulated enthalpies (of metal halides, carbonyls and RuO₄), all four methods put the way from the gaseous precursor to the film too far uphill, by a mean 1.6 to 1.9 eV a molecule (47% to 57% of the mean size). Their spread doesn't show this error, and how it's shared among the steps is unknown.", "A random 162 steps were searched again on PET-MAD alone, about three times as hard and from another seed. In rev-vdW-DF2 its top was over 0.1 eV lower (about 14% of a typical barrier) in 24, and that much higher in 11. Only 10 of the lower ones were converged saddles that lead to the products, and those were at most 0.5 eV lower.", "As a test of the program alone, VASP made r²SCAN+rVV10 single points on the same structures for 1099 steps of smaller fragments without spin. Its barriers differed from our DFT code's by a mean 0.004 eV (0.6% of their mean size), and by at most 0.03."], "outcome": "The top is a saddle that was converged on DFT's forces, with a negative curvature along its mode. DFT relaxations from its two sides gave the structures before and after it. Those could stop at 0.05 eV/Å, so either may be a shelf and no true minimum.", "top_above_the_reactants_eV": {"r²SCAN+rVV10": 0.47, "optB88-vdW": 0.51, "RPBE": 0.5}, "reaction_energy_eV": {"rev-vdW-DF2": -1.66, "r²SCAN+rVV10": -1.97, "optB88-vdW": -1.83, "RPBE": -1.82, "range": "0.31 eV, 17% of their mean size (0.31 eV without RPBE)", "signs": "agree"}, "rates": {"about": "By transition-state theory, at kT/h over the highest in free energy of the top and the two sides, with no tunnelling, diffusion or count of equivalent paths. Where two fragments meet, a constant is per site, and is to be multiplied by both coverages. The adsorbate's atoms vibrate harmonically on a rigid slab, with imaginary modes and those under 50 cm⁻¹ raised to that, which understates the entropy of what is loosely bound.", "°C": [200, 300, 400], "forward": {"rev-vdW-DF2_zero_point_change_to_the_top_eV": -0.12, "rev-vdW-DF2_prefactor_over_the_top_at_300_°C_per_s": "2.4e+12", "log10_rate_constant_per_s": {"rev-vdW-DF2": [8.8, 9.4, 9.9], "r²SCAN+rVV10": [8.6, 9.3, 9.8], "optB88-vdW": [8.2, 9.0, 9.5], "RPBE": [8.3, 9.0, 9.5], "range": [0.6, 0.4, 0.4], "range_without_RPBE": [0.6, 0.4, 0.4]}}, "backward": {"rev-vdW-DF2_zero_point_change_to_the_top_eV": 0.0, "rev-vdW-DF2_prefactor_over_the_top_at_300_°C_per_s": "7.7e+12", "log10_rate_constant_per_s": {"rev-vdW-DF2": [-9.6, -5.7, -2.9], "r²SCAN+rVV10": [-13.1, -8.5, -5.3], "optB88-vdW": [-11.9, -7.6, -4.6], "RPBE": [-11.8, -7.5, -4.4], "range": [3.5, 2.8, 2.4], "range_without_RPBE": [3.5, 2.8, 2.4]}}}, "in_rev-vdW-DF2": {"apart": {"Hf(CH3O)(MeCp)2(NH3)*": "Hf to 4 Hf and 1 N; C to 1 Hf (×2); O to 1 Hf; N to 1 Hf", "Hf(CH3O)(MeCp)2(NH2)*": "Hf to 4 Hf and 1 N; C to 1 Hf (×2); O to 1 Hf; N to 1 Hf", "H*": "H to 1 Hf"}, "along_the_path": {"before": {"parting_N33–H36_Å": 1.04, "bonded": "Hf to 4 Hf and 1 N; C to 1 Hf (×2); O to 1 Hf; N to 1 Hf"}, "top": {"eV_against_the_top_on_the_structures_mesh": 0.0, "parting_N33–H36_Å": 1.33, "bonded": "Hf to 4 Hf and 1 N; C to 1 Hf (×2); O to 1 Hf; N to 1 Hf; H to 1 Hf and 1 N"}, "after": {"eV_against_the_top_on_the_structures_mesh": -0.66, "parting_N33–H36_Å": 2.43, "bonded": "Hf to 4 Hf and 1 N; C to 1 Hf (×2); O to 1 Hf; N to 1 Hf; H to 1 N"}}, "at_the_top": {"bonds_to_the_slab_Å": {"Hf1–N(s)": [2.24], "Hf1–Hf(s)": [3.2, 3.25, 3.26, 3.38], "C7–Hf(s)": [2.73], "C22–Hf(s)": [2.68], "O32–Hf(s)": [2.16], "N33–Hf(s)": [2.42], "H36–N(s)": [1.34], "H36–Hf(s)": [2.15]}, "own_bonds_Å": {"Hf1–C6": 2.58, "C2–C6": 1.5, "Hf1–C7": 2.47, "C6–C7": 1.44, "Hf1–C9": 2.48, "C7–C9": 1.44, "Hf1–C11": 2.52, "C9–C11": 1.41, "Hf1–C13": 2.58, "C6–C13": 1.41, "C11–C13": 1.43, "C15–C19": 1.5, "C19–C20": 1.41, "Hf1–C22": 2.84, "C20–C22": 1.44, "Hf1–C24": 2.48, "C22–C24": 1.46, "C19–C26": 1.41, "C24–C26": 1.43, "Hf1–O32": 2.16, "C28–O32": 1.42, "Hf1–N33": 2.34, "N33–H36": 1.33}, "bader_charge_e": -0.44, "bader_charges_e": {"Hf1": 1.91, "C2": 0.03, "C6": -0.09, "C7": -0.32, "C9": -0.17, "C11": -0.14, "C13": -0.14, "C15": 0.03, "C19": -0.05, "C20": -0.12, "C22": -0.31, "C24": -0.23, "C26": -0.08, "C28": 0.51, "O32": -1.23, "N33": -1.31}, "work_function_eV": {"clean": 2.87, "with_it": 2.69}, "d_band_centre_of_the_bonded_atoms_when_clean_eV": 1.44, "largest_move_of_a_slab_atom_Å": 0.14, "wavenumbers_cm-1": "1324i 51 59 67 71 80 91 102 108 124 126 131 139 155 163 165 186 213 225 239 250 280 298 317 325 330 335 337 368 405 437 510 585 594 600 601 623 628 645 666 696 721 744 769 783 790 829 838 848 872 928 931 958 969 975 983 999 1016 1021 1025 1032 1048 1062 1126 1148 1177 1195 1214 1220 1229 1296 1331 1333 1352 1363 1365 1377 1388 1413 1424 1431 1434 1440 1443 1446 1463 1474 1483 1577 2868 2913 2921 2932 2939 2957 2963 2964 2977 3003 3014 3042 3090 3105 3109 3116 3136 3150 3333", "structure_Å": "Hf1 0.00 0.00 2.28; C2 -3.32 -0.78 3.57; H3 -3.17 -1.57 4.33; H4 -4.28 -0.28 3.80; H5 -3.42 -1.25 2.58; C6 -2.21 0.22 3.59; C7 -2.06 1.30 2.66; H8 -2.89 1.65 2.01; C9 -0.97 2.12 3.11; H10 -0.64 3.04 2.63; C11 -0.41 1.50 4.25; H12 0.46 1.85 4.80; C13 -1.18 0.34 4.55; H14 -1.01 -0.34 5.38; C15 4.98 0.25 4.36; H16 5.01 0.35 5.46; H17 5.06 1.26 3.94; H18 5.88 -0.30 4.04; C19 3.74 -0.46 3.91; C20 3.62 -1.24 2.75; H21 4.46 -1.60 2.14; C22 2.26 -1.69 2.60; H23 1.97 -2.64 2.13; C24 1.55 -1.21 3.79; H25 0.72 -1.75 4.24; C26 2.49 -0.47 4.56; H27 2.28 0.02 5.52; C28 -0.98 -3.09 3.01; H29 -1.86 -3.70 2.74; H30 -1.09 -2.77 4.06; H31 -0.08 -3.72 2.93; O32 -0.89 -1.97 2.15; N33 1.89 1.39 2.17; H34 1.88 2.36 2.51; H35 2.47 0.88 2.86; H36 2.72 1.08 1.18; Hf(s) -1.11 -2.05 0.00; Hf(s) 1.19 1.89 -0.09; Hf(s) 2.05 -1.35 -0.05; Hf(s) -1.91 1.08 -0.06; N(s) 0.10 -0.12 0.04; N(s) 3.21 0.68 0.00"}}, "notes": ["Whatever has over nine atoms other than H is in a wider cell than the rest. Each energy is taken against its own cell's clean slab."], "run_times": ["a search for a fragment's poses with the learned potential PET-MAD (156 atoms): 2,213 s on 16 vCPUs (Intel Xeon).", "a search for a step's saddles with the learned potential PET-MAD (156 atoms): 1,877 s on 16 vCPUs (AMD EPYC).", "rev-vdW-DF2 search for a saddle and its ends in our DFT code, with the learned potential PET-MAD choosing the steps (156 atoms): 9,002 s on 16 vCPUs (Intel Xeon).", "rev-vdW-DF2 relaxation of a slab in our DFT code (120 atoms): 125 s on 16 vCPUs (AMD EPYC).", "a run of our DFT code that needed more memory, 2 runs (120 to 156 atoms): 345 to 980 s each on 16 vCPUs (AMD EPYC, Intel Xeon).", "rev-vdW-DF2 single point on a slab in our DFT code, with a search for lower electronic states, 2 runs (120 to 156 atoms): 558 to 1,102 s each on 32 vCPUs (AMD EPYC, Intel Xeon).", "r²SCAN+rVV10 single point on a slab in our DFT code, with a search for lower electronic states, 2 runs (120 to 156 atoms): 964 to 994 s each on 16 vCPUs (Intel Xeon).", "optB88-vdW single point on a slab in our DFT code, with a search for lower electronic states, 2 runs (120 to 156 atoms): 323 to 459 s each on 16 vCPUs (Intel Xeon).", "RPBE single point on a slab in our DFT code, with a search for lower electronic states, 2 runs (120 to 156 atoms): 198 to 226 s each on 16 vCPUs (AMD EPYC, Intel Xeon).", "rev-vdW-DF2 single point on a slab in our DFT code, with a search for lower electronic states (120 atoms): 122 s on 16 vCPUs (AMD EPYC).", "searches for saddles and their ends with a learned potential, and not DFT (156 atoms): 33 s on one shared H100.", "rev-vdW-DF2 force constants of an adsorbate by finite differences in our DFT code, 6 runs (156 atoms): 2,151 to 4,743 s each on 16 vCPUs (AMD EPYC, Intel Xeon)."]}